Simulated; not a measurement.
{"formula": "BaAg2SiF8", "space_group": "P2/m", "property": "electric field gradients and quadrupole couplings", "method": {"name": "r²SCAN", "program": "dft", "known_error": "In our tests on 74 crystals, 83 quadrupole couplings of various elements lay typically 10% from the measured ones, and within 25% four times in five, though small ones can be far off."}, "notes": ["The gradients are for atoms at rest. Vzz is the tensor's principal value of largest size. A coupling is the size of eQVzz/h, for the isotope's tabulated quadrupole moment Q (Stone, IAEA, INDC(NDS)-0833, 2021). A site's number counts its element's sites in the structure's order.", "The remaining notes are on the crystal's structure and ground state.", "r²SCAN puts Cu's and Ag's filled d levels too high, so such a compound's gap is typically 1 to 2 eV too narrow, and can close."], "caution": "Some of these results are doubtful; see the notes after them.", "structure": {"cell": {"a": 4.497, "b": 7.4, "c": 5.421, "beta": 98.99}, "sites": [["Ag", "2i", 0, 0.2618, 0], ["Ba", "1g", 0.5, 0, 0.5], ["Si", "1h", 0.5, 0.5, 0.5], ["F", "2m", 0.0488, 0, 0.7603], ["F", "2n", 0.1703, 0.5, 0.302], ["F", "4o", 0.375, 0.3348, 0.677]], "relaxed_in": "r²SCAN", "starting_structure": "a calculated one from the Alexandria database"}, "values": {"sites": {"Ag": {"Vzz_1e21_V_per_m2": 11.4, "asymmetry": 0.22}, "Ba": {"Vzz_1e21_V_per_m2": -16.9, "asymmetry": 0.86, "Vzz_axis": "at 23° to its shortest bond (to F)", "isotope": "137Ba", "quadrupole_coupling_size_MHz": 96.6, "highest_NQR_line_MHz": 53.9}, "Si": {"Vzz_1e21_V_per_m2": 0.58, "asymmetry": 0.83}, "F1": {"Vzz_1e21_V_per_m2": 3.32, "asymmetry": 0.28}, "F2": {"Vzz_1e21_V_per_m2": 12.2, "asymmetry": 0.31}, "F3": {"Vzz_1e21_V_per_m2": 11.7, "asymmetry": 0.13}}}, "ground_state": {"method": "r²SCAN", "program": "dft", "energy_above_hull_meV_per_atom": 95, "magnetic_order": "none"}, "notes_on_the_results": {"notes": ["Where the asymmetry is near 1, Vzz's sign and axis say little."]}, "run_times": {"this_property": ["r²SCAN single point with electric field gradients (12 atoms, 224 k-points): 16 s on 4 vCPUs (AMD EPYC)."]}}